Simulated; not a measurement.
{"formula": "CsNiGaF6", "space_group": "P312", "property": "band gap", "method": {"name": "HSE06, without phonons or spin–orbit coupling", "program": "dft", "known_error": "In our tests on 44 magnetic insulators of 3d metals, HSE06 missed the measured gap, mostly an edge of absorption, by 0.7 eV on average, and was usually too wide."}, "notes": ["The least direct gap is taken within one spin.", "HSE06's band edges were sought on its k-mesh, at points where the ground state's bands lie at or near their edges, and where its own levels pointed to a narrower gap. So a place that symmetry doesn't fix is usually taken from those bands, and is only rough.", "Excitations within a partly filled d shell can absorb light far below this gap.", "Coordinates of k are in the reciprocal axes of the conventional cell.", "The remaining notes are on the crystal's structure and ground state.", "r²SCAN+U can choose the wrong magnetic order, or give one to a crystal that really has none."], "caution": "The crystal's structure or ground state is in some doubt; see the notes after the results.", "values": {"band_gap_eV": 6.48, "gap_type": "between opposite spins", "valence_top_at": "M", "conduction_bottom_at": "Γ", "least_direct_gap_eV": 6.56, "least_direct_gap_at": "near k = (0.5, −0.25, 0.33)", "sizes_of_the_largest_moments_within_atomic_spheres_μB": {"Ni": 1.76}}, "structure": {"cell": {"a": 5.235, "c": 6.569}, "sites": [["Cs", "1a", 0, 0, 0], ["Ni", "1d", "1/3", "2/3", 0.5], ["Ga", "1f", "2/3", "1/3", 0.5], ["F", "6l", 0.3873, 0.016, 0.6635]], "relaxed_in": "r²SCAN+U (U = 2.4 eV on Ni)", "starting_structure": "a calculated one from the Alexandria database"}, "ground_state": {"method": "r²SCAN+U", "program": "dft", "energy_above_hull_meV_per_atom": 39, "band_gap_eV": 5.43, "magnetic_order": "ferromagnetic", "kind_of_order_is_decided_in_this_method": false}, "notes_on_the_results": {"notes": ["The valence top is in the minority spin, and the conduction bottom in the other.", "The remaining notes are on the crystal's structure and ground state.", "The crystal lies 39 meV per atom above another structure of this formula, one from the Materials Project in space group Imma.", "The magnetic order is undecided, since the lowest states are too close to rank with confidence."]}, "run_times": {"this_property": ["HSE06 single point with band energies (9 atoms, 48 k-points, bands at 3 k-points, spin-polarised): 42 s on 16 vCPUs (Intel Xeon)."]}}